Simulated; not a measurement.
{"formula": "YAgOSe", "space_group": "P4/nmm", "property": "lattice thermal conductivity", "of": {"temperature_K": 300}, "method": {"name": "harmonic phonons by finite displacements in r²SCAN", "program": "Our DFT code for the forces and phonopy 4.13 for the interpolation, with our own scripts for the force constants and sums", "known_error": "In our tests of r²SCAN, 11 of 136 crystals with a measured structure had an imaginary mode, and in 7 crystals whose lowest mode was at 20i to 73i cm⁻¹, VASP's lay within 9 cm⁻¹ of it."}, "notes": ["The remaining notes are on the crystal's structure and ground state.", "r²SCAN puts Cu's and Ag's filled d levels too high, so such a compound's gap is typically 0.6 to 1.1 eV too narrow, and can close."], "caution": "Some of these results are doubtful; see the notes after them.", "structure": {"origin_choice": 2, "cell": {"a": 3.94, "c": 9.43}, "sites": [["Ag", "2a", 0.75, 0.25, 0], ["Y", "2c", 0.25, 0.25, 0.3845], ["O", "2b", 0.75, 0.25, 0.5], ["Se", "2c", 0.25, 0.25, 0.7909]], "relaxed_in": "r²SCAN", "starting_structure": "a calculated one from the Open Quantum Materials Database"}, "values": {"conductivity_W_per_m_K": null}, "ground_state": {"method": "r²SCAN", "program": "our DFT code", "energy_above_hull_meV_per_atom": 25, "magnetic_order": "none"}, "notes_on_the_results": {"notes": ["No conductivity was calculated, since the Boltzmann equation needs every phonon to be real.", "There are imaginary modes at 3 of the 7 wavevectors that were calculated. The lowest calculated mode is 27i cm⁻¹ at A. It has 100% of its kinetic energy on Ag, and moves the atoms mostly perpendicular to c. Ag moves furthest. So the crystal would distort at 0 K, unless zero-point motion prevents it. Heat can make such a structure stable, which harmonic phonons can't show."]}, "run_times": {"this_property": ["Our DFT code, r²SCAN single point, 9 runs (8 atoms, 144 k-points): 9 to 25 s each on 4 vCPUs (AMD EPYC), summing to 3.1 min.", "Our DFT code, r²SCAN single point, 22 runs: from 10 s (16 atoms, 72 k-points) to 36 s (32 atoms, 36 k-points) on 16 vCPUs (AMD EPYC), summing to 7.1 min.", "Our DFT code, r²SCAN DFPT permittivity and Born charges with their ground state (8 atoms, 100 k-points, further k-points of its own for the field's response): 61 s on 4 vCPUs (AMD EPYC).", "phonopy, phonon spectrum and thermal properties from given force constants (8 atoms): 2 s on 4 vCPUs (AMD EPYC).", "phonopy, phonon density of states from given force constants (8 atoms): 2 s on 4 vCPUs (AMD EPYC).", "Together these used 2.2 vCPU-hours."]}}